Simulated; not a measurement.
{"formula": "Sm2Ti2O5S2", "space_group": "I4/mmm", "property": "point defect", "of": {"defect": "interstitial H"}, "method": {"name": "r²SCAN supercell at one k-point, searched from several starting structures in PBEsol, relaxed in VASP, given its energies by single points in our DFT code, corrected for its size, and set against HSE06's band edges", "program": "VASP 6.6.1 for the supercells' structures, with our DFT code for their energies, our DFT code for the band edges and the permittivity, and pydefect 0.10.1 for the correction", "known_error": "Hydrogen's levels were 0.07 eV from measured ones on average in eight semiconductors; formation energies were 0.5 eV off for Schottky and Frenkel pairs, nearly all in halides, and a like calculation of neutral oxygen vacancies was 0.8 eV off. All those tests but the oxygen vacancies' had VASP's energies for the supercells, and not our DFT code's. The cells weren't relaxed again in our DFT code, which would usually change the energies only slightly."}, "notes": ["Charges from +1 to −1 were calculated, in a supercell of 99 atoms whose images lie 11.4 Å apart. There, at one mean-value k-point, away from Γ, VASP relaxed twelve defect structures with PBEsol, and then, with r²SCAN, the best at each charge that the defect held. A relaxation stops, often at its first step in the second functional, once it is predicted to gain under 4 meV more in the first or 8 meV in the second, and that gain is counted. One that runs out of steps may have up to 50 meV left. The size correction (after Kumagai and Oba) uses a static permittivity of 24 to 59 by axis.", "Aligned by the mean electrostatic potential, HSE06's valence-band top lies 0.36 eV below r²SCAN's, and its conduction-band bottom 0.46 eV above r²SCAN's, whose gap is 1.15 eV with the supercell's settings. The 4f electrons of Sm are held in the core, so any band edge, level or trapping that they would bring is left out. Unless it is said below, a deep level stays put while those edges move, so its depth changes by that edge's shift.", "The competing phases have Sm only as trivalent, so a real phase with another valence could raise the defect's least cost.", "The remaining notes are on the crystal's structure and ground state.", "Sm is calculated as trivalent, with its 4f electrons held in the core, so their moment and levels are left out. Its PAW file is pslibrary's, regenerated with an added f projector that was set by agreement with VASP.", "Sm's empty 4f level may really lie below the conduction band, and narrow the gap.", "The gap in r²SCAN is typically 20 to 30% too narrow, by our tests."], "caution": "Some of these results are doubtful; see the notes after them.", "values": {"host_band_gap_eV": 1.98, "stable_charges": [1, -1], "further_charges_may_be_stable": true, "transition_levels": [{"charges": "+1/-1", "above_valence_band_eV": 1.92, "below_conduction_band_eV": 0.05}], "formation_energy_with_fermi_level_at_valence_band_top_eV": {"+1": -0.07, "-1": 3.77}, "formation_energy_with_fermi_level_in_mid_gap_eV": 0.92, "growth_for_these_energies": {"favours_the_defect": "most", "chemical_potentials_from_elements_at_0_K_eV": {"H": -0.71}, "in_equilibrium_with": ["H₂ gas at 1000 K and 1 bar"]}}, "structure": {"cell": {"a": 3.816, "c": 23.136}, "sites": [["Sm", "4e", 0, 0, 0.3344], ["Ti", "4e", 0, 0, 0.0776], ["O", "2a", 0, 0, 0], ["O", "8g", 0, 0.5, 0.0972], ["S", "4e", 0, 0, 0.2038]], "relaxed_in": "r²SCAN", "starting_structure": "a measured one from the Crystallography Open Database"}, "ground_state": {"method": "r²SCAN", "program": "our DFT code", "energy_above_hull_meV_per_atom": 0, "magnetic_order_without_4f_moments": "none"}, "notes_on_the_results": {"notes": ["The formation energies and levels are from single points in our DFT code with r²SCAN, at the same k-point, on the structures that VASP relaxed: the perfect cell's and the defect's at charges of +1 and −1. The elements' energies are our DFT code's too, as the chemical potentials are. The structures, the spins and the orbitals that decide which states count are VASP's. So are r²SCAN's own gap and band edges above. Our DFT code holds the 4f electrons of Sm in the core too, with an f projector that was set by agreement with VASP.", "The level (+1/−1) takes more than one electron at once, but there the charge 0 lies 0.05 eV higher by a hydrogen-like estimate, so near that a negative U isn't shown.", "At a charge of +1, it has 1 O at 0.98 Å. At a charge of −1, it has 2 Ti at 1.87 to 1.93 Å and 1 O at 2.12 Å, and one O atom has moved 1.0 Å away from it.", "H₂ is taken as no richer than at 1000 K and 1 bar, and all else is at 0 K. Steam and hydrogen's other gaseous compounds are counted only as solids at 0 K, so in a crystal that hydrogen reduces easily the true formation energy is higher. With the Fermi level less than 0.07 eV above the valence-band top its energy is below zero, so it would form until it had pushed the Fermi level back.", "The level (+1/−1) lies inside r²SCAN's own conduction band, and would leave the gap if it moved with that edge to HSE06's. The level (+1/−1) lies so near the conduction-band bottom that the charge −1 may not be stable. Only its likeliest places were calculated, so a lower one may have been missed. Only the nearest neighbours are listed, so longer bonds may be left out."]}, "run_times": {"this_property": ["Our DFT code, r²SCAN single point (11 atoms, 49 k-points): 6 s on 4 vCPUs (AMD EPYC).", "Our DFT code, HSE06 single point with band energies (11 atoms, 147 k-points, bands at 1 k-point): 1.9 min on 16 vCPUs (AMD EPYC).", "Our DFT code, r²SCAN single point with band energies (11 atoms, 144 k-points, bands at 4 k-points): 11 s on 4 vCPUs (AMD EPYC).", "Our DFT code, r²SCAN DFPT Γ-point phonons, permittivity and Born charges with their ground state (11 atoms, 128 k-points, 512-point k-mesh for the field's response in a reduced basis, 1,536-point k-mesh for the sum of the electric susceptibility): 7.8 min on 16 vCPUs (AMD EPYC).", "pydefect, finite-size charge corrections, 13 runs: 2 s each on 4 vCPUs (Intel Xeon), summing to 26 s.", "Our DFT code, r²SCAN single point, 3 runs (1 k-point): from 16 s to 43 s (both of those: 100 atoms, charged cell) on 16 vCPUs (Intel Xeon), summing to 76 s.", "Its runs, timed or not, include those on the perfect crystal, and any on an element, but not those behind its hull of competing phases."]}}